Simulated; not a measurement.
{"formula": "Sc3ZrO6", "space_group": "P2_1/m", "property": "surface energy and work function", "of": {"face": "(0 0 1)", "termination": "O, with ScO at 0.18 Å beneath it as cut"}, "method": {"name": "r²SCAN on a slab", "program": "dft", "known_error": "In our r²SCAN tests, work functions were 0.2 eV too low on average and up to 0.7 (37 faces of 16 crystals), and five elements' mean surface energies within 21% of measurement; compounds' are untested."}, "notes": ["The surface stress is rough: in our test on one face of a metal, it went from 0.8 to 1.9 N/m with the mesh and the thickness.", "The cut breaks 22.6 Sc–O (2.14 to 2.16 Å) bonds per nm², for the two new faces together.", "The slab is bare and stoichiometric. A learned potential (PET-OMat) chose its cut and starting positions, from which r²SCAN relaxed it. A reconstruction may have been missed, and no other thickness was tried."], "values": {"surface_energy_J_per_m2": 1.86, "work_function_eV": 3.14, "tensile_surface_stress_averaged_over_directions_N_per_m": -0.5, "outer_atoms_move_out_from_slab_middle_A": {"O": -0.07}}, "structure": {"cell": {"a": 8.507, "b": 3.117, "c": 8.731, "beta": 107.01}, "sites": [["Sc", "2e", 0.0669, 0.25, 0.169], ["Sc", "2e", 0.3308, 0.25, 0.9165], ["Sc", "2e", 0.8217, 0.25, 0.4909], ["Zr", "2e", 0.451, 0.25, 0.3085], ["O", "2e", 0.0319, 0.25, 0.3929], ["O", "2e", 0.097, 0.25, 0.9338], ["O", "2e", 0.3848, 0.25, 0.5347], ["O", "2e", 0.5789, 0.25, 0.9077], ["O", "2e", 0.6867, 0.25, 0.2468], ["O", "2e", 0.762, 0.25, 0.7239]], "relaxed_in": "r²SCAN", "starting_structure": "a calculated one from the Alexandria database", "slab": {"atoms": 40, "thickness_A": 16.7, "surface_cell": {"a": 3.12, "b": 8.51, "gamma": 90.0}}}, "ground_state": {"method": "r²SCAN", "program": "dft", "energy_above_hull_meV_per_atom": 70, "magnetic_order": "none"}, "run_times": {"this_property": ["The learned potential PET-OMat, first guess at the structure, which DFT may not use (20 atoms): 13 s on 4 vCPUs (Intel Xeon).", "The learned potential PET-OMat, screening and relaxations of candidate slabs, 4 runs: from 75 s (at most 112 atoms, 1 face) to 6.4 min (at most 112 atoms, 13 faces) on 16 vCPUs, summing to 11 min.", "r²SCAN relaxation in a fixed cell, 2 runs (cell with vacuum): 59 s (40 atoms, 60 k-points, 7 steps) and 6.9 min (80 atoms, 24 k-points, 9 steps) on 16 vCPUs.", "r²SCAN single point, 3 runs: from 20 s (20 atoms, 1,242 k-points) to 2.9 min (40 atoms, 126 k-points, cell with vacuum) on 16 vCPUs, summing to 4.4 min.", "r²SCAN single point (20 atoms, 1,008 k-points): 2.2 min on 4 vCPUs (Intel Xeon 6975P-C).", "r²SCAN relaxation in a fixed cell (40 atoms, 60 k-points, cell with vacuum, 7 steps): 38 s on 16 vCPUs (AMD EPYC).", "r²SCAN single point, 2 runs: 28 s (20 atoms, 1,008 k-points) and 34 s (40 atoms, 126 k-points, cell with vacuum) on 16 vCPUs (AMD EPYC).", "Together these used 6.8 vCPU-hours.", "These runs were for 3 cuts of its faces together."]}}